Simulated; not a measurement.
{"formula": "Sr3C3H2", "space_group": "Cmcm", "property": "electric field gradients and quadrupole couplings", "method": {"name": "r²SCAN", "program": "dft", "known_error": "In our tests on 74 crystals, 83 quadrupole couplings of various elements lay typically 10% from the measured ones, and within 25% four times in five, though small ones can be far off."}, "notes": ["The gradients are for atoms at rest. Vzz is the tensor's principal value of largest size. A coupling is the size of eQVzz/h, for the isotope's tabulated quadrupole moment Q (Stone, IAEA, INDC(NDS)-0833, 2021). A site's number counts its element's sites in the structure's order.", "Our tests had no ²H. Where water or a CH₃, NH₃ or NH₄ group turns, a measured coupling is an average, and can be far smaller.", "The remaining notes are on the crystal's structure and ground state.", "The gap in r²SCAN is typically 20 to 30% too narrow, by our tests."], "caution": "Some of these results are doubtful; see the notes after them.", "structure": {"cell": {"a": 3.947, "b": 12.871, "c": 11.565}, "sites": [["Sr", "4c", 0, 0.0988, 0.25], ["Sr", "8f", 0, 0.3565, 0.0702], ["C", "4c", 0, 0.7376, 0.25], ["C", "8f", 0, 0.2732, 0.636], ["H", "4a", 0, 0, 0], ["H", "4c", 0, 0.4728, 0.25]], "relaxed_in": "r²SCAN", "starting_structure": "a guess, made by putting other elements into another crystal's structure, and relaxing or resizing it with learned potentials"}, "values": {"sites": {"Sr1": {"Vzz_1e21_V_per_m2": -5.13, "asymmetry": 0.21, "isotope": "87Sr", "quadrupole_coupling_size_MHz": 37.9, "highest_NQR_line_MHz": 6.29}, "Sr2": {"Vzz_1e21_V_per_m2": -4.27, "asymmetry": 0.81, "isotope": "87Sr", "quadrupole_coupling_size_MHz": 31.5, "highest_NQR_line_MHz": 4.96}, "C1": {"Vzz_1e21_V_per_m2": -4.51, "asymmetry": 0.02}, "C2": {"Vzz_1e21_V_per_m2": -1.98, "asymmetry": 0.37}, "H1": {"Vzz_1e21_V_per_m2": -0.088, "asymmetry": 0.03, "Vzz_axis": "towards a neighbouring Sr", "isotope": "2H", "quadrupole_coupling_size_MHz": 0.0061, "highest_NQR_line_MHz": 0.0046}, "H2": {"Vzz_1e21_V_per_m2": 0.027, "asymmetry": 0.57, "Vzz_axis": "along b", "isotope": "2H", "quadrupole_coupling_size_MHz": 0.0019, "highest_NQR_line_MHz": 0.0017}}}, "ground_state": {"method": "r²SCAN", "program": "dft", "energy_above_hull_meV_per_atom": 0, "magnetic_order": "none"}, "notes_on_the_results": {"notes": ["Where the asymmetry is near 1, Vzz's sign and axis say little."]}, "run_times": {"this_property": ["r²SCAN single point with electric field gradients (16 atoms, 180 k-points): 28 s on 4 vCPUs (Intel Xeon)."]}}